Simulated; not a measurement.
{"material": "amorphous Hf₅₅Zr₄₅ oxide", "family": "optical oxide films and glasses", "design": {"base": "Zr", "second": "Hf", "second_percent": 55, "third": null, "third_percent": 0, "fourth": null, "fourth_percent": 0}, "nominal_atomic_percent": {"Hf": 18.33, "O": 66.67, "Zr": 15.0}, "method": "One cell of this glass, which learned potentials quenched from the melt and DFT then relaxed. One cell's values scatter about the glass's. Springs kept the hot anions from pairing. So fast a quench leaves more disorder than a real glass has, and the composition may really crystallise or unmix. VASP then calculated the cells in r²SCAN+rVV10 at one k-point, without spin. A cell counts as relaxed if no force is over 0.15 eV/Å. A learned potential proposes how the ions follow a strain or a field, and directions in which it slides are pinned. That can leave one cell's modulus a fifth too high. The moduli are Voigt's averages, an upper bound. Neighbours are counted within 1.32 times the cation's usual distance to its three nearest anions, and their means are over the cations. The mean bond length averages each kind of bond's median. The formation energy is from the elements' crystals and molecules, whose runs had their own cutoff and k-meshes, with no correction. The electrons' responses are plain r²SCAN's. The spectrum is of independent electrons on a finer mesh, with the empty bands raised by HSE06's shift. Tauc's line is fitted where α is 30,000 to 200,000 per cm, and no gap is given where it ends well below the cells' lowest transitions. The index is at 633 nm, from ε∞ in a finite field, with that spectrum's dispersion.", "check_against_measurements": {"summary": "Against measurements on dense films and bulk glasses of oxides and oxynitrides, this method's mean error, and its root-mean-square error in a change, were: density 1% low and 5% (45 cases); Young's modulus 18% low and 21% (29 cases); index 1% high and 3% (34 cases); dielectric constant κ 3% low and 37% (76 cases); Tauc gap 13% low and 23% (31 cases, and 1 with no value). Over amorphous materials of all sorts, they were 1% high and 2% for 50 bond lengths, and 1% high and 13% for 53 coordination numbers. No formation energy or thermal conductivity was compared.", "properties": {"density": {"bar": "met", "least_change_taken_as_resolved": "12%"}, "Young's modulus": {"bar": "missed, with an error in a change of 21% (23% among films), against a bar of 11% and 64% for predicting no change", "least_change_taken_as_resolved": "26%"}, "refractive index": {"bar": "missed, with an error in a change of 4.1% among films, against a bar of 3.5% and 19% for predicting no change", "least_change_taken_as_resolved": "7%"}, "dielectric constant κ": {"bar": "missed, with an error in a change of 37% (45% among films), against a bar of 15% and 90% for predicting no change", "least_change_taken_as_resolved": "57%"}, "Tauc gap": {"bar": "missed, with an error in a change of 23%, against a bar of 9% and 39% for predicting no change", "least_change_taken_as_resolved": "26%"}, "mean bond length": {"bar": "missed, with an error in a change of 2.7% among films, against a bar of 2% and 22% for predicting no change", "least_change_taken_as_resolved": "4%"}, "mean coordination number": {"bar": "missed, with an error in a change of 13% (15% among films), against a bar of 10% and 69% for predicting no change", "least_change_taken_as_resolved": "17%"}}}, "known_limit": "In the comparison with measurements, five of nine films with much La or Zr had a calculated κ of 1.6 to 1.8 times the measured one, though two of LaLuO₃ had a third too little. So a rise in κ that comes from adding either may not be real.", "atoms_in_the_cell": {"Hf": 18, "O": 66, "Zr": 15}, "density_g_per_cm3": 7.482, "youngs_modulus_gpa": 145.416, "mean_coordination": 6.364, "mean_bond_length_angstrom": 2.103, "formation_energy_ev_per_atom": -3.691, "bulk_modulus_gpa": 140.577, "shear_modulus_gpa": 54.767, "failures": [], "structure_from_the_learned_potential": {"cubic_cell_side_angstrom": 10.808, "positions_angstrom": {"Hf": [[5.295, 0.972, 0.471], [5.6, 2.205, 6.707], [10.18, 10.246, 3.748], [0.46, 3.331, 2.873], [0.947, 10.177, 6.631], [10.759, 7.088, 8.658], [6.282, 3.734, 9.95], [7.295, 5.201, 7.042], [3.271, 6.142, 9.244], [10.359, 5.337, 5.928], [2.575, 6.7, 5.927], [8.714, 1.319, 1.314], [7.062, 9.075, 9.786], [4.878, 5.405, 4.179], [1.361, 0.903, 0.767], [9.947, 10.214, 9.601], [8.273, 4.673, 2.489], [8.44, 6.246, 10.609]], "O": [[7.232, 9.219, 5.395], [2.404, 8.799, 6.013], [0.99, 5.219, 2.455], [7.651, 2.744, 2.783], [7.072, 2.007, 0.232], [10.673, 1.054, 2.396], [1.122, 6.035, 7.356], [7.794, 1.774, 7.227], [6.188, 3.753, 7.926], [3.456, 8.824, 1.732], [5.052, 1.963, 9.533], [1.738, 2.892, 1.319], [3.052, 9.839, 8.508], [8.22, 10.01, 8.373], [5.87, 8.715, 8.223], [3.256, 0.353, 10.74], [8.373, 10.367, 0.156], [3.381, 4.846, 5.674], [10.311, 5.624, 10.015], [0.237, 9.003, 8.186], [5.578, 9.808, 0.131], [4.897, 0.395, 7.324], [9.145, 6.111, 4.362], [9.724, 3.326, 9.043], [4.417, 6.013, 1.972], [10.268, 1.203, 10.691], [3.753, 2.881, 7.567], [9.215, 8.457, 3.43], [3.821, 7.101, 4.367], [4.359, 2.675, 1.206], [9.669, 3.785, 3.963], [6.738, 5.755, 3.262], [6.427, 6.459, 5.769], [1.621, 2.072, 9.699], [8.263, 0.14, 2.99], [9.273, 6.271, 1.687], [0.513, 3.57, 6.451], [9.949, 9.641, 5.736], [0.827, 6.516, 4.838], [9.489, 1.264, 5.312], [1.228, 10.595, 4.634], [5.315, 0.739, 2.546], [6.88, 7.496, 0.251], [4.196, 2.047, 5.124], [3.787, 7.032, 7.527], [0.866, 8.726, 2.938], [9.262, 6.356, 7.245], [1.827, 2.571, 4.111], [6.332, 8.456, 2.973], [0.909, 9.841, 10.795], [6.729, 0.978, 5.216], [1.75, 7.422, 9.693], [10.307, 0.542, 7.867], [6.333, 3.759, 5.363], [4.172, 7.49, 10.353], [2.077, 4.818, 10.336], [7.377, 4.673, 0.671], [9.813, 3.409, 1.268], [3.821, 4.02, 3.202], [7.346, 5.494, 9.066], [1.978, 1.099, 6.971], [9.148, 8.041, 9.777], [4.618, 4.806, 10.243], [2.564, 0.409, 2.506], [8.753, 3.997, 6.298], [4.467, 9.87, 4.746]], "Zr": [[7.596, 7.468, 4.314], [8.02, 2.581, 4.752], [9.809, 2.418, 7.366], [4.433, 9.277, 7.028], [2.814, 9.07, 10.463], [6.293, 10.349, 3.819], [2.704, 9.487, 3.673], [10.706, 6.953, 3.049], [8.285, 10.64, 6.491], [3.374, 4.42, 1.14], [0.297, 3.669, 10.409], [5.181, 7.737, 1.413], [3.704, 1.984, 3.191], [3.226, 1.225, 8.715], [2.464, 2.945, 6.016]]}}, "structure_relaxed_by_dft": {"cubic_cell_side_angstrom": 10.775, "positions_angstrom": {"Hf": [[5.27, 0.973, 0.468], [5.589, 2.192, 6.71], [10.171, 10.213, 3.751], [0.443, 3.284, 2.878], [0.957, 10.155, 6.629], [10.712, 7.063, 8.623], [6.261, 3.726, 9.921], [7.261, 5.2, 7.017], [3.272, 6.107, 9.21], [10.313, 5.319, 5.89], [2.549, 6.687, 5.897], [8.688, 1.328, 1.319], [7.049, 9.051, 9.768], [4.86, 5.416, 4.16], [1.376, 0.893, 0.771], [9.931, 10.191, 9.588], [8.245, 4.657, 2.48], [8.408, 6.223, 10.571]], "O": [[7.214, 9.178, 5.39], [2.392, 8.767, 5.972], [1.002, 5.171, 2.407], [7.622, 2.731, 2.779], [7.05, 1.998, 0.234], [10.645, 1.071, 2.412], [1.089, 6.029, 7.298], [7.769, 1.769, 7.223], [6.171, 3.75, 7.902], [3.435, 8.79, 1.717], [5.049, 1.958, 9.49], [1.699, 2.875, 1.301], [3.008, 9.808, 8.448], [8.208, 9.991, 8.372], [5.876, 8.691, 8.185], [3.252, 0.346, 10.695], [8.35, 10.342, 0.175], [3.383, 4.852, 5.648], [10.275, 5.599, 9.972], [0.241, 8.978, 8.174], [5.55, 9.771, 0.131], [4.873, 0.39, 7.309], [9.116, 6.078, 4.311], [9.67, 3.3, 9.032], [4.375, 5.998, 1.979], [10.25, 1.213, 10.679], [3.747, 2.897, 7.554], [9.196, 8.432, 3.415], [3.786, 7.122, 4.334], [4.301, 2.643, 1.195], [9.635, 3.77, 3.975], [6.707, 5.756, 3.224], [6.368, 6.436, 5.723], [1.615, 2.064, 9.656], [8.246, 0.148, 3.006], [9.248, 6.248, 1.67], [0.513, 3.57, 6.429], [9.93, 9.596, 5.734], [0.827, 6.467, 4.782], [9.468, 1.252, 5.32], [1.238, 10.572, 4.633], [5.323, 0.734, 2.532], [6.855, 7.468, 0.252], [4.2, 2.041, 5.131], [3.772, 7.021, 7.496], [0.864, 8.716, 2.919], [9.203, 6.357, 7.198], [1.839, 2.563, 4.094], [6.319, 8.441, 2.958], [0.904, 9.802, 10.771], [6.712, 0.962, 5.228], [1.745, 7.382, 9.65], [10.291, 0.539, 7.856], [6.33, 3.751, 5.344], [4.167, 7.464, 10.313], [2.063, 4.796, 10.288], [7.349, 4.654, 0.669], [9.754, 3.397, 1.285], [3.851, 3.987, 3.2], [7.316, 5.482, 9.037], [1.964, 1.124, 6.944], [9.117, 8.017, 9.75], [4.598, 4.789, 10.232], [2.566, 0.399, 2.489], [8.722, 3.987, 6.295], [4.461, 9.857, 4.738]], "Zr": [[7.573, 7.443, 4.292], [7.991, 2.563, 4.745], [9.788, 2.413, 7.346], [4.428, 9.234, 6.984], [2.806, 9.033, 10.409], [6.295, 10.323, 3.807], [2.709, 9.429, 3.671], [10.687, 6.931, 3.005], [8.262, 10.592, 6.493], [3.335, 4.412, 1.158], [0.291, 3.659, 10.391], [5.164, 7.71, 1.408], [3.711, 1.96, 3.196], [3.216, 1.224, 8.681], [2.465, 2.954, 6.001]]}}, "run_times": ["melt and quench on the learned potential PET-MAD-S 1.6, 6 runs (99 to 102 atoms): 3,356 to 3,917 s each on 4 vCPUs (Intel Xeon).", "r²SCAN+rVV10 relaxation in VASP, 6 runs (99 to 102 atoms): 248 to 521 s each on 16 vCPUs (AMD EPYC, Intel Xeon).", "r²SCAN response to a field in VASP, 4 runs (99 to 102 atoms): 916 to 1,158 s each on 16 vCPUs (Intel Xeon).", "r²SCAN+rVV10 force constants in VASP, 4 runs (99 to 102 atoms): 535 to 755 s each on 16 vCPUs (AMD EPYC, Intel Xeon).", "r²SCAN+rVV10 elastic constants in VASP, 5 runs (99 to 102 atoms): 975 to 1,605 s each on 16 vCPUs (AMD EPYC, Intel Xeon).", "HSE06 levels in VASP, 4 runs (99 to 102 atoms): 173 to 360 s each on 16 vCPUs (AMD EPYC, Intel Xeon).", "r²SCAN optical spectrum in VASP, 4 runs (99 to 102 atoms): 589 to 939 s each on 16 vCPUs (AMD EPYC, Intel Xeon).", "r²SCAN+rVV10 elastic constants in VASP, with no result: 1,509 s on 16 vCPUs (AMD EPYC)."]}